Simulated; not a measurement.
{"formula": "C16H22N10O10", "space_group": "P-1", "property": "spin–orbit splittings at the band edges", "method": {"name": "r²SCAN with spin–orbit coupling", "program": "dft", "known_error": "In our tests on 11 semiconductors with no atom heavier than tellurium, r²SCAN's split-off energies were typically 5% under the measured ones (in Carrier and Wei, arXiv:cond-mat/0403409), while its gaps are usually too narrow, and its spin splittings have had only one test against measurement (Sakano et al., arXiv:1205.3005)."}, "notes": ["The bands, and so the gap, were made self-consistent with spin–orbit coupling, with no atom moved.", "The crystal has an inversion, which with time reversal keeps every level twofold, so no band's spins are split.", "Coordinates of k are in the reciprocal axes of the conventional cell.", "The remaining notes are on the crystal's structure and ground state.", "In a crystal of molecules, the gap in r²SCAN+rVV10 was typically 35 to 45% narrower than by G₀W₀ in our tests."], "values": {"r²SCAN_gap_without_the_coupling_eV": 2.89, "r²SCAN_gap_with_the_coupling_eV": 2.89, "valence_top_at": "near k = (0.04, 0, 0.25)", "conduction_bottom_at": "near k = (−0.46, 0.23, 0.21)", "valence_spin_splitting_meV": 0, "valence_spin_splitting_coefficient_α_eV_Å": 0, "conduction_spin_splitting_meV": 0, "conduction_spin_splitting_coefficient_α_eV_Å": 0}, "structure": {"cell": {"a": 5.888, "b": 7.645, "c": 12.126, "alpha": 71.83, "beta": 81.51, "gamma": 86.11}, "sites": [["C", "2i", 0.1871, 0.3401, 0.4645], ["C", "2i", 0.2351, 0.2558, 0.0529], ["C", "2i", 0.2478, 0.6615, 0.4709], ["C", "2i", 0.2455, 0.1166, 0.0014], ["C", "2i", 0.2572, 0.4365, 0.9803], ["C", "2i", 0.2767, 0.1544, 0.8806], ["C", "2i", 0.2865, 0.4726, 0.8608], ["C", "2i", 0.2929, 0.0129, 0.8196], ["H", "2i", 0.1594, 0.0344, 0.7628], ["H", "2i", 0.2095, 0.2245, 0.1473], ["H", "2i", 0.2301, -0.026, 0.0548], ["H", "2i", 0.2312, 0.313, 0.5528], ["H", "2i", 0.2501, 0.5497, 0.0166], ["H", "2i", 0.2761, 0.8769, 0.8841], ["H", "2i", 0.3085, 0.2699, 0.4148], ["H", "2i", 0.3044, 0.6083, 0.7976], ["H", "2i", 0.3412, 0.7772, 0.4087], ["H", "2i", 0.3504, 0.5856, 0.5392], ["H", "2i", 0.4576, 0.0192, 0.7637], ["O", "2i", 0.0924, 0.1019, 0.3542], ["O", "2i", 0.1821, 0.4923, 0.241], ["O", "2i", 0.1941, 0.7733, 0.2469], ["O", "2i", 0.2765, 0.8662, 0.5965], ["O", "2i", 0.3218, 0.3739, 0.6986], ["N", "2i", 0.0379, 0.7304, 0.5282], ["N", "2i", 0.074, 0.8354, 0.5952], ["N", "2i", 0.1907, 0.5391, 0.4112], ["N", "2i", 0.1902, 0.6065, 0.2919], ["N", "2i", 0.295, 0.3341, 0.8121]], "relaxed_in": "r²SCAN+rVV10", "starting_structure": "a measured one from the Crystallography Open Database"}, "ground_state": {"method": "r²SCAN+rVV10", "program": "dft", "energy_above_hull_meV_per_atom": 510, "magnetic_order": "none"}, "notes_on_the_results": {"notes": ["Without the coupling, neither edge is a threefold level that lies clear of the other bands, so no split-off energy is given."]}, "run_times": {"this_property": ["r²SCAN single point, 2 runs (58 atoms): 7 s (24 k-points) and 28 s (84 k-points) on 16 vCPUs (Intel Xeon).", "r²SCAN single point with band energies, 3 runs (58 atoms, 24 k-points): from 16 s (bands at 69 k-points) to 20 s (bands at 15 k-points) on 16 vCPUs, summing to 53 s.", "r²SCAN+SOC single point with band energies (58 atoms, 24 k-points, with a search for the band edges over many further k-points): 28 s on 16 vCPUs (Intel Xeon).", "Together these used 31 vCPU-minutes."]}}